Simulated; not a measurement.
{"formula": "Cs2Ru(NO)Cl5·2H2O", "space_group": "P2_1/c", "property": "barrier to an ion's migration", "of": {"ion": "Cs", "charge": 1, "mechanism": "vacancy", "path": "the easiest"}, "method": {"name": "r²SCAN in a supercell, on paths from nudged elastic bands in the learned potential PET-MAD", "program": "The DFT code, with UPET 0.3.1 and ASE 3.30 for the paths", "known_error": "For vacancies of singly charged cations in eleven crystals in our tests, plain r²SCAN missed measured barriers by 0.1 eV on average, and at worst by 0.3 eV."}, "notes": ["The barrier is the least energy, above the lowest form of one isolated vacancy, at which the hops that were found join into an endless path. The energy to make the vacancy, its binding to other defects, and zero-point motion are left out.", "The supercell has 128 atoms and repeats every 13.8 Å, with the crystal's lattice held. The vacancy is made by removing Cs⁺, against a uniform background charge, so no polaron goes with it.", "The potential's own figures come from structures that the learned potential PET-MAD relaxed and DFT didn't. The potential was trained on r²SCAN, and has no notion of charge.", "An element's sites are numbered in the order in which the structure lists them.", "The search follows a limited number of forms and hops, and can miss a lower path.", "Fixed settings of the search for hops, unless a run says otherwise: BFGS relaxes the defect's forms to 0.015 eV/Å or for 150 steps, whichever comes first. Each hop is first relaxed halfway along, in up to 5 of the roomiest ways past the atoms in between. Only hops that may bear on a barrier, and a few more, get a band, by one of those ways. Another way gets one only if its middle lies below that band's top, so a lower way can be missed. A band starts with 5 to 9 images between its ends, and has springs of 1 eV/Å² and the improved tangent. FIRE moves it to 0.3 eV/Å or for 25 steps, and then, with its top image climbing and looser limits for the others, to 0.04 eV/Å or for 80 steps. A band that passes a resting place is split there. A top image that hasn't settled is then moved on its own, by BFGS. A hop is given up if its ends relax to other places, if over 0.12 eV/Å is left on its top image, or if an atom jumps over 2.2 Å between images. In a larger cell BFGS relaxes each form and saddle to 0.01 eV/Å or for 110 steps, with a saddle kept from moving along its unstable mode, or along its band if none is found. It counts as lost there if its fastest atom's distance to one of its 4 nearest neighbours changes by over 0.3 Å. Any band still running 120 minutes into the search is stopped, and so is any relaxation at 180 minutes.", "Fixed settings of the denser bands in PET-MAD: up to 12 hops that still have no saddle, and may decide the easiest path or the barrier that was asked for, get such bands from two starts, and keep the lower. Those have 7 to 35 images between their ends, whatever number the run has set, and springs of 5 eV/Å². FIRE moves them whole for up to 250 steps, and only then do their top images climb, by BFGS. They are given up 220 minutes into the search, and in this potential the search's other two limits on time are 180 minutes longer than usual.", "Fixed settings of DFT's correction of a hop: it takes up to 10 quasi-Newton steps, which start from the potential's force constants and move no atom over 0.2 Å. They end once the next is predicted to change the energy by under 0.02 eV, or 0.06 after the last that is allowed, and that change is added. A saddle whose first forces reach 0.15 eV/Å (rms) is also tested by a step off it, if any step is left.", "The remaining notes are on the crystal's structure and ground state.", "The gap in r²SCAN is typically 20 to 30% too narrow, by our tests."], "caution": "Some of these results are doubtful; see the notes after them.", "structure": {"cell": {"a": 11.91, "b": 7.057, "c": 16.197, "beta": 103.85}, "sites": [["Cs", "4e", 0.047, 0.0374, 0.3404], ["Cs", "4e", 0.3402, 0.6523, 0.4168], ["Ru", "4e", 0.2931, 0.1587, 0.5971], ["O", "4e", 0.1415, 0.1935, 0.0436], ["O", "4e", 0.2304, 0.656, 0.7478], ["O", "4e", 0.4929, 0.5614, 0.1698], ["N", "4e", 0.4134, 0.0286, 0.6409], ["H", "4e", 0.0898, 0.1429, 0.078], ["H", "4e", 0.1271, 0.1158, 0.9911], ["H", "4e", 0.2195, 0.7734, 0.1951], ["H", "4e", 0.2561, 0.533, 0.733], ["Cl", "4e", 0.0516, 0.5318, 0.3816], ["Cl", "4e", 0.1794, 0.6214, 0.0594], ["Cl", "4e", 0.2335, 0.1801, 0.7269], ["Cl", "4e", 0.3313, 0.1617, 0.4593], ["Cl", "4e", 0.3888, 0.0439, 0.1253]], "relaxed_in": "r²SCAN", "starting_structure": "a measured one from the Crystallography Open Database"}, "values": {"barrier_eV": 0.51, "path_crosses_the_crystal": "along b", "hops_calculated_in_DFT": [{"between": "Cs1 and Cs1", "length_Å": 4.55, "saddle_above_the_lowest_form_eV": 0.51}], "energy_above_the_lowest_form_eV": {"Cs2": 0.0, "Cs1": 0.06}, "neighbours_of_the_moving_ion": {"at_the_limiting_saddle": "1 O at 3.07 Å and 3 Cl at 3.23 to 3.45 Å", "nearest_other_atom_there": "H at 3.18 Å", "nearest_O_there_had_they_not_moved": "2.35 Å", "nearest_O_when_it_is_on_its_lattice_site": "2 at 3.23 to 3.73 Å"}, "by_the_learned_potential_alone": {"barrier_without_size_correction_eV": 0.51, "energies_along_the_limiting_hop_without_size_correction_eV": [0.08, 0.15, 0.38, 0.51, 0.5, 0.42, 0.3, 0.16, 0.09], "limiting_hop_bows_by_Å": 0.5}}, "ground_state": {"method": "r²SCAN", "program": "dft", "energy_above_hull_meV_per_atom": 15, "magnetic_order": "none"}, "notes_on_the_results": {"notes": ["As the potential relaxes it in this supercell, without DFT, the vacancy is lowest at Cs2 (1 atom of H has moved 1.3 Å). It is 0.08 eV higher at Cs1.", "The barrier isn't corrected for the strain between the defect and its periodic copies, which is often worth 0.1 eV. The potential's correction, from a cell of 256 atoms (14.1 Å), wasn't applied, since not every form and saddle could be followed into that cell.", "On the potential's vacancy and saddle, r²SCAN found forces of 0.29 eV/Å (rms). Relaxing them in r²SCAN moved atoms by up to 0.30 Å. That took 4 steps for the vacancy and 4 steps for the saddle.", "Of 11 candidate hops, the potential has a finished band for 6. With no correction for the cell's size, it has the limiting hop's top at 0.51 eV. The lowest hops that this calculation left to the potential are one from Cs2 to Cs1, of 4.36 Å, with its top at 0.54 eV; one from Cs2 to Cs2, of 4.63 Å along ⟨221⟩, at 0.78 eV; one from Cs2 to Cs1, of 5.48 Å, at 0.95 eV. Those with no finished band include one from Cs2 to Cs1, of 7.73 Å, whose roughly relaxed middle lies at 1.60 eV.", "By the potential alone, on structures that it relaxed and with its size corrections, joining hops into one network in the (1 0 −2) plane takes 0.14 eV more than its own easiest path. That path's saddle has no such correction, and can be 0.2 eV off, or more if it was lost in the larger cell by sliding towards a lower way.", "Joining hops into one network in all three directions takes 0.93 eV, by a calculation that rests partly on structures which only the potential relaxed.", "In the supercell the potential has 0.51 eV for the saddle that limits its own easiest path, and on the same structures, with no atom moved, a second potential, PET-OMat, has 0.42 eV."]}, "run_times": {"this_property": ["The learned potential PET-MAD, relaxations and nudged elastic bands for a vacancy's hops, then single points of the smaller cell in PET-OMat (127 atoms, at least 6 paths, minima and saddles relaxed again with 255 atoms): 38 min on 16 vCPUs (AMD EPYC).", "The learned potential PET-MAD, finite-difference Hessian to precondition DFT's steps, 3 runs (127 atoms): 1.9 to 2.1 min each on 4 vCPUs (Intel Xeon), summing to 6.0 min.", "r²SCAN single point, 13 runs (127 atoms, 1 k-point, charged cell): 14 to 64 s each on 16 vCPUs, summing to 6.0 min.", "Together these used 12 vCPU-hours."]}}